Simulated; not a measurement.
{"formula": "MgNiF6", "space_group": "R-3m", "property": "Bader charges", "method": {"name": "r²SCAN+U+rVV10 (U = 2.4 eV on Ni), with Bader's analysis of the density", "program": "our DFT code", "known_error": "In our tests on over 100 crystals, our DFT code's and VASP's mean charges of an element differed by 0.01 e in the median, and by about 0.3 e at most, in perchlorates, where our DFT code's match a calculation with all the electrons."}, "notes": ["A Bader charge is not an oxidation state: in a salt it's usually smaller, and in an alloy it also counts how the atoms share the space.", "Our own script averages the atoms' charges, and gives any maximum of the density on a bond between two like atoms of a non-metal or metalloid to those atoms.", "The remaining notes are on the crystal's structure and ground state.", "In a compound of low-spin Fe, Co or Ni without moments, the gap in r²SCAN+U+rVV10 can be too wide as well as too narrow."], "caution": "The crystal's structure or ground state is in some doubt; see the notes after the results.", "values": {"mean_charges_e": {"Mg": 1.8, "Ni": 1.84, "F": -0.61}, "mean_basin_volumes_Å3": {"Mg": 5.1, "Ni": 6.2, "F": 16.0}}, "structure": {"cell": {"a": 8.431, "c": 5.238}, "sites": [["Mg", "3a", 0, 0, 0], ["Ni", "3b", 0, 0, 0.5], ["F", "18h", 0.0944, 0.9056, 0.7141]], "relaxed_in": "r²SCAN+U+rVV10 (U = 2.4 eV on Ni)", "starting_structure": "a guess, made by putting other elements into another crystal's structure, and relaxing or resizing it with learned potentials"}, "ground_state": {"method": "r²SCAN+U+rVV10", "program": "our DFT code", "energy_above_hull_meV_per_atom": 149, "magnetic_order": "none"}, "notes_on_the_results": {"notes": ["The remaining notes are on the crystal's structure and ground state.", "The crystal lies 149 meV per atom above another structure of this formula, one from the Materials Project in space group R-3."]}, "run_times": {"this_property": ["Our DFT code, r²SCAN+U+rVV10 single point with Bader charges (8 atoms, 7×7×7 k-mesh): 23 s on 4 vCPUs (Intel Xeon)."]}}